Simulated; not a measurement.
{"formula": "Pd16S7", "space_group": "I-43m", "property": "phonon spectrum", "method": {"name": "harmonic phonons by finite displacements in r²SCAN", "program": "The DFT code for the forces and phonopy 4.13 for the interpolation, with our own scripts for the force constants and sums", "known_error": "In our tests on crystals that r²SCAN makes metals without moments, the entropy at 298 K was typically 2% from the measured one and at worst 13% too low (13 crystals), the highest optical frequency at Γ, without any longitudinal shift, typically 4% and at worst 14% (14), and the zone's boundary wasn't tested."}, "notes": ["The force constants are from frozen waves at 3 distinct wavevectors, on a superlattice that is at least 15 Å across.", "The electrons are smeared by 0.15 eV, which weakens any anomaly that comes from the Fermi surface.", "The sums over the modes are given whether or not the crystal survives to each temperature, and leave out anharmonicity, thermal expansion and the electrons' part.", "The k-points can move a metal's low modes far: in our tests a denser mesh raised one by half in one metal, and made a large imaginary one real in another.", "An instability that the Fermi surface causes between the calculated wavevectors could be missed, as could a weak one to a uniform strain.", "The Debye temperature is that of a Debye spectrum with the same mean frequency, and can lie far from the usual one, which rests on the sound waves.", "The dispersion's lines are in the reciprocal axes of the conventional cell, and run from Γ up to the wave that doubles the primitive cell. A point with * is interpolated, which is least sure for the lowest branches, and can make a real mode imaginary."], "structure": {"cell": {"a": 8.986}, "sites": [["Pd", "8c", 0.1159, 0.1159, 0.1159], ["Pd", "24g", 0.1692, 0.1692, 0.4175], ["S", "6b", 0, 0.5, 0.5], ["S", "8c", 0.3438, 0.3438, 0.3438]], "relaxed_in": "r²SCAN", "starting_structure": "a measured one from the Crystallography Open Database"}, "values": {"has_imaginary_modes": false, "highest_frequency_cm-1": 387, "optical_frequencies_at_gamma_cm-1": [58, 58, 58, 73, 73, 73, 77, 77, 77, 79, 79, 79, 90, 90, 90, 98, 98, 98, 98, 111, 111, 111, 115, 115, 115, 129, 129, 138, 138, 138, 144, 144, 158, 158, 158, 158, 162, 162, 162, 162, 169, 169, 169, 190, 190, 275, 275, 275, 281, 281, 281, 294, 294, 294, 294, 294, 314, 314, 314, 331, 370, 370, 370, 387, 387, 387], "frequencies_at_zone_boundary_cm-1": {"N": [40, 46, 50, 56, 64, 67, 68, 72, 72, 74, 79, 81, 83, 84, 91, 92, 93, 95, 101, 103, 108, 108, 109, 109, 112, 117, 118, 120, 121, 132, 134, 136, 141, 142, 145, 148, 150, 152, 156, 156, 160, 166, 168, 171, 175, 180, 181, 185, 260, 264, 272, 283, 287, 288, 289, 290, 295, 302, 304, 311, 314, 319, 345, 371, 376, 379, 380, 383, 386], "H": [52, 52, 52, 59, 59, 59, 75, 75, 75, 75, 75, 75, 86, 86, 96, 96, 96, 105, 105, 105, 110, 110, 110, 111, 111, 117, 117, 117, 131, 132, 132, 132, 140, 140, 140, 146, 146, 149, 149, 151, 167, 167, 167, 175, 179, 179, 179, 191, 260, 260, 260, 293, 293, 293, 294, 294, 302, 302, 302, 317, 317, 317, 346, 374, 374, 374, 383, 383, 383]}, "dispersion_cm-1": {"(ζ, 0, 0)": {"ζ = 0": [0, 0, 0, 58, 58, 58, 73, 73, 73, 77, 77, 77, 79, 79, 79, 90, 90, 90, 98, 98, 98, 98, 111, 111, 111, 115, 115, 115, 129, 129, 138, 138, 138, 144, 144, 158, 158, 158, 158, 162, 162, 162, 162, 169, 169, 169, 190, 190, 275, 275, 275, 281, 281, 281, 294, 294, 294, 294, 294, 314, 314, 314, 331, 370, 370, 370, 387, 387, 387], "ζ = 1/2*": [37, 37, 63, 63, 63, 67, 68, 72, 73, 73, 78, 78, 84, 86, 88, 91, 92, 92, 101, 101, 101, 104, 110, 110, 110, 120, 120, 122, 127, 133, 135, 135, 141, 142, 145, 146, 146, 150, 153, 160, 163, 164, 164, 174, 175, 175, 183, 188, 265, 265, 265, 284, 289, 290, 290, 294, 294, 297, 297, 313, 317, 317, 345, 372, 372, 378, 381, 386, 386], "ζ = 1": [52, 52, 52, 59, 59, 59, 75, 75, 75, 75, 75, 75, 86, 86, 96, 96, 96, 105, 105, 105, 110, 110, 110, 111, 111, 117, 117, 117, 131, 132, 132, 132, 140, 140, 140, 146, 146, 149, 149, 151, 167, 167, 167, 175, 179, 179, 179, 191, 260, 260, 260, 293, 293, 293, 294, 294, 302, 302, 302, 317, 317, 317, 346, 374, 374, 374, 383, 383, 383]}, "(ζ, ζ, 0)": {"ζ = 0": [0, 0, 0, 58, 58, 58, 73, 73, 73, 77, 77, 77, 79, 79, 79, 90, 90, 90, 98, 98, 98, 98, 111, 111, 111, 115, 115, 115, 129, 129, 138, 138, 138, 144, 144, 158, 158, 158, 158, 162, 162, 162, 162, 169, 169, 169, 190, 190, 275, 275, 275, 281, 281, 281, 294, 294, 294, 294, 294, 314, 314, 314, 331, 370, 370, 370, 387, 387, 387], "ζ = 1/4*": [22, 29, 56, 57, 66, 68, 71, 72, 73, 73, 75, 77, 80, 82, 86, 88, 91, 91, 94, 100, 100, 105, 109, 112, 115, 116, 118, 124, 127, 129, 134, 138, 139, 144, 144, 149, 154, 155, 157, 158, 159, 164, 165, 171, 173, 174, 186, 187, 266, 268, 273, 282, 284, 286, 290, 292, 292, 298, 299, 311, 316, 317, 340, 371, 372, 374, 384, 386, 387], "ζ = 1/2": [40, 46, 50, 56, 64, 67, 68, 72, 72, 74, 79, 81, 83, 84, 91, 92, 93, 95, 101, 103, 108, 108, 109, 109, 112, 117, 118, 120, 121, 132, 134, 136, 141, 142, 145, 148, 150, 152, 156, 156, 160, 166, 168, 171, 175, 180, 181, 185, 260, 264, 272, 283, 287, 288, 289, 290, 295, 302, 304, 311, 314, 319, 345, 371, 376, 379, 380, 383, 386]}, "(ζ, ζ, ζ)": {"ζ = 0": [0, 0, 0, 58, 58, 58, 73, 73, 73, 77, 77, 77, 79, 79, 79, 90, 90, 90, 98, 98, 98, 98, 111, 111, 111, 115, 115, 115, 129, 129, 138, 138, 138, 144, 144, 158, 158, 158, 158, 162, 162, 162, 162, 169, 169, 169, 190, 190, 275, 275, 275, 281, 281, 281, 294, 294, 294, 294, 294, 314, 314, 314, 331, 370, 370, 370, 387, 387, 387], "ζ = 1/2*": [49, 49, 49, 59, 59, 61, 61, 61, 68, 68, 68, 76, 76, 76, 99, 100, 100, 100, 101, 101, 103, 103, 103, 122, 122, 124, 127, 127, 127, 129, 135, 135, 135, 138, 138, 138, 153, 153, 153, 160, 160, 166, 174, 174, 174, 181, 181, 181, 259, 259, 279, 288, 288, 288, 293, 293, 293, 305, 305, 311, 311, 311, 341, 376, 376, 376, 382, 382, 382], "ζ = 1": [52, 52, 52, 59, 59, 59, 75, 75, 75, 75, 75, 75, 86, 86, 96, 96, 96, 105, 105, 105, 110, 110, 110, 111, 111, 117, 117, 117, 131, 132, 132, 132, 140, 140, 140, 146, 146, 149, 149, 151, 167, 167, 167, 175, 179, 179, 179, 191, 260, 260, 260, 293, 293, 293, 294, 294, 302, 302, 302, 317, 317, 317, 346, 374, 374, 374, 383, 383, 383]}}, "density_of_states": {"bin_width_cm-1": 20, "percent_of_modes": [0, 1, 4, 12, 9, 12, 9, 10, 9, 3, 0, 0, 0, 4, 10, 6, 0, 1, 5, 4]}, "mean_frequency_cm-1": 177, "mean_frequency_by_element_cm-1": {"Pd": 127, "S": 290}, "debye_temperature_of_the_mean_frequency_K": 339, "widest_gap_cm-1": 68, "branch_groups": [{"branches": 48, "range_cm-1": [0, 191], "kinetic_energy_percent": {"Pd": 94}}, {"branches": 14, "range_cm-1": [259, 319], "kinetic_energy_percent": {"S": 84, "Pd": 16}}, {"branches": 1, "range_cm-1": [331, 347], "kinetic_energy_percent": {"S": 90, "Pd": 10}}, {"branches": 6, "range_cm-1": [370, 387], "kinetic_energy_percent": {"S": 91}}], "zero_point_energy_meV_per_atom": 32.9, "vibrational_free_energy_meV_per_atom": {"50 K": 32, "100 K": 28, "200 K": 8, "298 K": -23, "600 K": -159, "1000 K": -398}, "vibrational_entropy_J_per_K_mol_atoms": {"50 K": 4.3, "100 K": 12.4, "200 K": 25.3, "298 K": 34.2, "600 K": 51.0, "1000 K": 63.5}, "isochoric_heat_capacity_J_per_K_mol_atoms": {"50 K": 8.1, "100 K": 15.5, "200 K": 21.3, "298 K": 23.1, "600 K": 24.5, "1000 K": 24.8}, "isochoric_specific_heat_at_298_K_J_per_g_K": 0.276, "mean_on_site_force_constant_N_per_m": {"Pd": 125, "S": 173}, "rms_displacement_along_one_axis_at_298_K_Å": {"Pd": 0.092, "S": 0.093}, "rms_displacement_along_one_axis_at_0_K_Å": {"Pd": 0.039, "S": 0.049}}, "ground_state": {"method": "r²SCAN", "program": "dft", "energy_above_hull_meV_per_atom": 0, "magnetic_order": "none"}, "notes_on_the_results": {"notes": ["The zone's boundary is listed only where a wave doubles the cell. The softest mode there has 88% of its kinetic energy on Pd and 12% on S, and moves the atoms mostly across the wavevector. S moves furthest."]}, "run_times": {"this_property": ["r²SCAN single point (23 atoms, 256 k-points): 72 s on 4 vCPUs (AMD EPYC).", "r²SCAN single point, 33 runs: from 62 s (23 atoms, 256 k-points) to 4.8 min (46 atoms, 128 k-points) on 16 vCPUs (AMD EPYC), summing to 96 min.", "phonopy, phonon spectrum and thermal properties from given force constants (23 atoms): 2 s on 4 vCPUs (AMD EPYC).", "phonopy, phonon density of states from given force constants (23 atoms): 2 s on 4 vCPUs (AMD EPYC).", "phonopy, phonon dispersion from given force constants (23 atoms): 2 s on 4 vCPUs (AMD EPYC).", "Together these used 26 vCPU-hours."]}}